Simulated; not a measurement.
{"formula": "HoAsSe", "space_group": "Pnma", "property": "optical response and colour of a metal", "method": {"name": "r²SCAN", "program": "our DFT code", "known_error": "In our tests on 21 metals, its reflectance near 633 nm missed the measured one by 4 percentage points in the median, but by 19 to 28 in copper, TiN and AuAl₂, and in an earlier test by 38 in VN."}, "notes": ["The spectrum is that of independent particles, without local fields or spin–orbit coupling. The free electrons' damping isn't calculated, but taken as 0.1 eV. The transitions between bands are smeared by 0.1 eV, and their lifetimes, which would smooth peaks and dips, are left out.", "A reflectance is a flat surface's at normal incidence, and the colour is that of its mirror reflection in daylight. They and ε are means over polarisations. The film is free-standing and has that mean ε, and the sunlight is AM1.5G. The sphere is far smaller than the wavelength, and a value for a range is a mean over photon energy. The dip is the lowest clear local minimum from 390 to 750 nm, and its place is only rough.", "The 4f electrons of Ho are held in the core, so every transition from or to them is missing.", "The remaining notes are on the crystal's structure and ground state.", "Ho is calculated as trivalent, with its 4f electrons held in the core, so their moment and levels are left out. Its PAW file is pslibrary's, regenerated with an added f projector that was set by agreement with VASP."], "caution": "Some of these results are doubtful; see the notes after them.", "values": {"unscreened_plasma_energy_of_free_electrons_eV": null, "polarisation_of_plasmon_and_onset": "none, as they are those of the mean ε", "lowest_plasmon_eV": null, "interband_onset_eV": null, "reflectance_percent": {"450 nm": 33, "550 nm": 45, "633 nm": 49, "650 nm": 49}, "permittivity_at_633_nm": {"ε1": 2.4, "ε2": 16}, "dip_in_reflectance": {"wavelength_nm": 420, "reflectance_percent": 30}, "interband_ε2": {"0.5 eV": 19, "0.75 eV": 24, "1 eV": 16, "1.25 eV": 19, "1.5 eV": 18, "2 eV": 15, "3 eV": 6.1, "5 eV": 10}, "colour_CIELAB": {"L*": 73, "a*": -2, "b*": 13, "C*": 13}, "sunlight_absorbed_by_an_opaque_piece_percent": 55, "daylight_through_a_10_nm_film_percent": 36, "width_of_hyperbolic_range_eV": 0.0, "absorption_of_a_small_sphere_in_water_um2_per_um3": {"400 to 700 nm": 14, "700 to 1350 nm": 3.2}, "mean_interband_ε2_from_800_to_2500_nm": 19}, "structure": {"cell": {"a": 17.392, "b": 3.876, "c": 3.91}, "sites": [["Ho", "4c", 0.1397, 0.25, 0.2356], ["As", "4c", 0.0017, 0.25, 0.7141], ["Se", "4c", 0.3125, 0.25, 0.2377]], "relaxed_in": "r²SCAN", "starting_structure": "a calculated one from the Materials Project"}, "ground_state": {"method": "r²SCAN", "program": "our DFT code", "energy_above_hull_meV_per_atom": 0, "magnetic_order_without_4f_moments": "none"}, "notes_on_the_results": {"notes": ["In this method it is a semimetal, whose few free carriers depend on how the Fermi level is smeared. Their plasma energy comes out about 0.4 eV (0.1 along a, 0.7 along b and 0.3 along c), which is too rough to count as a value, and the plasmon gets none either.", "Up to 8 eV, the mean ε₂ of the transitions between bands has local peaks of 24 at 0.7 eV, 20 at 1.3 eV and 13 at 5.5 eV. It is already over 1 at 0.3 eV, the lowest energy that is looked at, so no onset is given.", "At 633 nm, by axis, ε is 11 + 4.8i along a, −6.1 + 19i along b and 2.8 + 25i along c. Depending on the polarisation, it reflects 31% along a, 60% along b and 56% along c, a contrast of 29 points.", "Between 0.5 and 5 eV, a small sphere of it in water absorbs with its most prominent peak at 2.68 eV, where its cross-section for each volume is 21 μm² per μm³ and ε is 0.84 + 6.8i for the polarisation that absorbs most. By 5 eV that cross-section has risen further, to 35. The sphere's plasmon needs ε₁ near −3.5 and a small ε₂.", "From 1.76 eV to 2.71 eV, ε₁ is negative for one polarisation and positive for another, and that is the widest of several such stretches. But to count as hyperbolic it has to be larger in size than ε₂ in both, and no such range is 0.05 eV wide. Within that stretch it comes nearest at 2.04 eV, where ε is 10 + 4.8i along a, −5.8 + 16i along b and 2.1 + 21i along c.", "The remaining notes are on the crystal's structure and ground state.", "Only estimates put some other structures of this formula higher, so one may still be lower. They rest partly on a stored DFT result in VASP's r²SCAN, shifted by a fit to the scale of our DFT code's r²SCAN, and partly on a structure that a learned potential relaxed, and DFT didn't.", "The ground state's bands, in r²SCAN, touch or overlap only slightly, and that functional can close a real gap."]}, "run_times": {"this_property": ["Our DFT code, r²SCAN single point with independent-particle optics (12 atoms, 128 k-points, 95 empty bands): 31 min on 16 vCPUs (AMD EPYC)."]}}